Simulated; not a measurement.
{"formula": "BaSi2P2", "space_group": "P4_2mc", "property": "self-trapping of a carrier as a small polaron", "of": {"carrier": "hole"}, "method": {"name": "r²SCAN supercell at one k-point, searched from several distortions in PBEsol, with the carrier's self-interaction avoided by taking its energy from an orbital of the distorted, neutral cell and its forces from a run with a twentieth of it", "program": "VASP 6.6.1, with our DFT code for the permittivities", "known_error": "In 34 cases in oxides and halides, of which only three were free holes, it agreed with measurement on whether a carrier traps itself."}, "notes": ["The supercell has 60 atoms, and its images lie 10.6 Å apart. In that cell, at one mean-value k-point, away from Γ, VASP relaxed three starting distortions with PBEsol, in which none bound the hole, and then the likeliest of them with r²SCAN. In r²SCAN, at that k-point, the undistorted cell's highest filled orbital is 88% on P and 10% on Ba, counting only what lies within spheres about the atoms.", "A starting distortion around a single atom was calculated for P, and for no other element.", "Only a few of the crystal's bonds and sites were distorted, so a trap elsewhere isn't ruled out."], "structure": {"cell": {"a": 7.509, "c": 8.347}, "sites": [["Ba", "2a", 0, 0, 0], ["Ba", "2c", 0, 0.5, 0.0302], ["Si", "4e", 0.1671, 0.5, 0.6136], ["Si", "4e", 0.3347, 0.5, 0.3704], ["P", "8f", 0.2382, 0.257, 0.7578]], "relaxed_in": "r²SCAN", "starting_structure": "a guess, made by putting other elements into another crystal's structure, and relaxing or resizing it with learned potentials"}, "values": {"trapping_energy_eV": 0.0}, "ground_state": {"method": "r²SCAN", "program": "our DFT code", "energy_above_hull_meV_per_atom": 0, "magnetic_order": "none"}, "notes_on_the_results": {"notes": ["No self-trapped hole was found. From the likeliest starting structure it spread too far to count as localised in both functionals, even when the forces that it exerts on the atoms were artificially increased. So the trapping energy is given as 0. A large polaron, wider than the cell, isn't ruled out.", "The remaining notes are on the crystal's structure and ground state.", "At its size, the gap in r²SCAN is typically 20 to 40% too narrow, by our tests, and can be under half the real one."]}, "run_times": {"this_property": ["Our DFT code, r²SCAN single point (20 atoms, 3×3×3 k-mesh): 17 s on 4 vCPUs (Intel Xeon).", "Our DFT code, r²SCAN DFPT Γ-point phonons, permittivity and Born charges with their ground state (20 atoms, 48 k-points, further k-points of its own for the field's response): 1.7 min on 16 vCPUs (AMD EPYC).", "pydefect, finite-size charge corrections: 3 s on 4 vCPUs (AMD EPYC)."]}}